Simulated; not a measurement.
{"formula": "NdErO2(CN2)", "space_group": "P3m1", "property": "band gap", "method": {"name": "HSE06, without phonons or spin–orbit coupling", "program": "our DFT code", "known_error": "In our tests on crystals other than halides to which it gave 4 to 6 eV, HSE06 missed 14 measured band gaps by 0.4 eV on average, nearly always too narrow, and 28 edges of absorption by as much, either way."}, "notes": ["Real 4f levels can lie within the gap, and absorb light below it.", "Coordinates of k are in the reciprocal axes of the conventional cell.", "The remaining notes are on the crystal's structure and ground state.", "Nd and Er are calculated as trivalent, with their 4f electrons held in the core, so those moments and levels are left out. Their PAW files are pslibrary's, regenerated with an added f projector that was set by agreement with VASP."], "values": {"band_gap_eV": 5.09, "gap_type": "direct", "valence_top_at": "Γ", "conduction_bottom_at": "Γ", "least_direct_gap_eV": 5.09}, "structure": {"cell": {"a": 3.783, "c": 8.232}, "sites": [["Nd", "1a", 0, 0, 0], ["Er", "1b", "1/3", "2/3", 0.3569], ["C", "1c", "2/3", "1/3", 0.6724], ["O", "1a", 0, 0, 0.2916], ["O", "1b", "1/3", "2/3", 0.0869], ["N", "1c", "2/3", "1/3", 0.5236], ["N", "1c", "2/3", "1/3", 0.8219]], "relaxed_in": "r²SCAN", "starting_structure": "a calculated one from the Open Quantum Materials Database"}, "ground_state": {"method": "r²SCAN", "program": "our DFT code", "energy_above_hull_meV_per_atom": 24, "band_gap_eV": 4.25, "magnetic_order_without_4f_moments": "none"}, "notes_on_the_results": {"notes": ["The valence bands are as high at a point near k = (0.07, 0, 0.1), to within 0.01 eV."]}, "run_times": {"this_property": ["Our DFT code, HSE06 single point with band energies (7 atoms, 75 k-points, bands at 6 k-points): 75 s on 16 vCPUs (Intel Xeon)."]}}